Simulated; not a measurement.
{"layers_of": "MeCp", "formula": "C6H7", "series": "Only the coverage changes.", "abbreviations": {"MeCp": "methylcyclopentadienyl, C6H7"}, "face": "D0₂₃-ZrAl₃(110)", "about": "Part of a network of reactions for the thermal atomic layer deposition of ZrAl3 on itself. The slab was cut from the crystal at rev-vdW-DF2's lattice (a = 4.007, c = 17.296 Å), and is 8.6 Å thick, with its lowest 57% of atoms held and Al outermost. In rev-vdW-DF2 it had the lowest surface energy of 26 endings of 5 low-index faces that aren't polar, each in its smallest cell, at chemical potentials midway between those of the film's equilibria with its two neighbouring solids. In rev-vdW-DF2's tests of this slab with Cl, CO and an adatom, a finer k-mesh than the energies' moved an energy of adsorption by up to 0.03 eV (1.9%), a wider cell (where the site was the same) by 0.01 eV (0.7%), and more held layers by 0.05 eV (3.6%), where the percentages are of those energies' mean size. The film is taken to be this form of the crystal, though it may grow in another, or be amorphous.", "method": "Plane-wave PAW DFT in our DFT code. rev-vdW-DF2 made the structures and vibrations, from starts that learned potentials proposed, and r²SCAN+rVV10, optB88-vdW and RPBE are single points on those structures. optB88-vdW is close kin to rev-vdW-DF2, so their agreement shows little. RPBE has no dispersion, so it binds large fragments too weakly, to the slab and to each other. A star marks what is adsorbed. Energies are electronic, with no zero-point energy unless they say so. PET-MAD ran with D3 dispersion. The slab is Al66Zr18, with its lowest 48 atoms held, in a cell of 1.47 nm² by 27.5 Å, with a dipole correction. Its k-mesh is 2×2 shifted for structures and 3×3 shifted for energies, which are extrapolated from a Gaussian smearing of 0.2 eV. Each energy had a search for lower electronic states. rev-vdW-DF2's also tested for a magnet, and the other methods have spin only where it found one. Each layer is the lowest that was found with every copy whole and touching the slab, and with no atom of the slab over about 1.8 Å from its site. It has to repeat with the cell, so an order that doesn't fit is missed. Copies may not come within bonding distance, of about 1.25 single bonds, except by metal, Si or B atoms, or as bare P. Nothing here tests a layer against breaking up, or against a compound of the film. The cell holds only a few copies, and some counts can't pack evenly in it. So where the binding jumps, and by how much, depends on the cell as well as on the ligand. ", "known_errors": ["Against 9 binding energies of H, O and small molecules on Ru, Rh and Ir, derived from measurements, the mean absolute error was 0.33 eV (29% of the mean size) in rev-vdW-DF2, 0.49 (43%) in r²SCAN+rVV10, 0.33 (29%) in optB88-vdW and 0.29 (25%) in RPBE. In rev-vdW-DF2, all of them were too strong. RPBE's error is mostly that of NH₃ and two alkanes, which it binds too weakly or not at all. In rev-vdW-DF2, 7 differences between them of over 0.2 eV (0.61 on average) were 25% off, and 100% had the right sign. So rev-vdW-DF2 missed our pass mark (0.2 eV and 25%, with differences under 50% off and 85% right in sign). Trends between faces are barely tested. No measured case had a halogen, a precursor or a large ligand, or was on Mo or a compound.", "Against the 7 densest layers seen in vacuum on Ru and Rh, the mean absolute error was 0.10 of a layer (17% of the mean size) in rev-vdW-DF2, 0.14 (23%) in r²SCAN+rVV10, 0.10 (17%) in optB88-vdW and 0.08 (14%) in RPBE. Ours end where one more molecule binds by under 30 kT, partly at assumed temperatures, and Cl's and Br's were 56% and 31% too dense in rev-vdW-DF2, though slow sticking may limit the measured ones. Against 2 measured falls of binding with coverage on Ru, the mean absolute error was 0.18 eV (41% of the mean size) in rev-vdW-DF2, 0.15 (34%) in r²SCAN+rVV10, 0.18 (40%) in optB88-vdW and 0.07 (16%) in RPBE. So rev-vdW-DF2 met our pass mark (20% in the layers, and 0.2 eV and 50% in the falls). No measured case was of a large ligand, or on Mo or a compound.", "For 42 random fragments and faces, a search twice as long from another seed differed by 0.010 eV a copy on average over 216 counts (4% of their mean change with coverage), and 0.24 at worst, where no atom of the slab had moved by over 0.8 Å. Where one had, it was 0.037 eV a copy on average over 69 counts (11% of their mean change with coverage), and 0.23 at worst.", "In 54 random cases with no spin in the narrower cells, VASP's r²SCAN+rVV10 gave the changes in a copy's mean energy with coverage within 0.011 eV of this program's on average (2.4% of their mean size), and 0.05 eV at worst."], "search": "At each count the learned potential PET-MAD began 80 to 96 relaxations, of ordered and random arrangements and of changes to the lowest. Another learned potential also ranked the lowest, with short anneals. DFT relaxed up to 5 of each count, and a lower one may exist.", "reaction": "6 CH4(g) → (MeCp)* + 8.5 H2(g)", "how_to_read": "A further copy's energy is the mean for those added since the row before. Structures have z from the clean slab's highest atom, and leave out H. Distances between copies leave out H.", "clean_face_in_rev-vdW-DF2": {"sides_Å": [[12.13, 0.0], [-0.21, 12.12]], "repeats_of_its_smallest_cell": 3, "work_function_eV": 4.21, "highest_atoms_Å": "Zr 9.42 6.63 -1.50; Zr 5.44 2.59 -1.50; Zr 1.26 10.68 -1.50; Zr 10.65 1.44 -1.50; Zr 6.47 9.53 -1.50; Zr 2.50 5.49 -1.50; Al 0.51 3.47 -1.13; Al 8.45 11.56 -1.13; Al 4.48 7.51 -1.12; Al 7.44 4.61 -1.13; Al 3.46 0.57 -1.13; Al 11.41 8.65 -1.13; Al 4.97 5.06 0.00; Al 1.00 1.02 0.00; Al 8.94 9.10 0.00; Al 6.94 7.06 0.00; Al 2.97 3.02 0.00; Al 10.91 11.10 0.00; Al 12.02 6.06 -0.31; Al 8.05 2.02 -0.31; Al 3.87 10.10 -0.31; Al 10.03 4.04 -0.31; Al 5.85 12.12 -0.31; Al 1.88 8.08 -0.31"}, "layers": [{"copies": 1, "per_nm²": 0.7, "each_further_copy_eV": {"rev-vdW-DF2": 5.29, "r²SCAN+rVV10": 6.08, "optB88-vdW": 5.22, "RPBE": 6.81, "range": "1.59 eV, 27% of their mean size (0.86 eV without RPBE)", "signs": "agree"}, "in_rev-vdW-DF2": {"copies_by_their_bonds": {"C to 1 Al (×2)": 1}, "bonds_to_the_slab_Å": {"C–Al": "2.19 to 2.28"}, "mean_bader_charge_e": -0.8, "work_function_eV": 3.95, "largest_move_of_a_slab_atom_Å": 0.14, "structure_Å": "C 6.97 9.79 2.96; C 8.36 10.24 2.66; C 8.83 11.55 2.77; C 10.22 11.57 2.51; C 10.64 10.27 2.14; C 9.44 9.41 2.20"}}, {"copies": 2, "per_nm²": 1.4, "each_further_copy_eV": {"rev-vdW-DF2": 5.31, "r²SCAN+rVV10": 6.12, "optB88-vdW": 5.21, "RPBE": 6.98, "range": "1.77 eV, 30% of their mean size (0.91 eV without RPBE)", "signs": "agree"}, "mean_of_all_copies_eV": {"rev-vdW-DF2": 5.3, "r²SCAN+rVV10": 6.1, "optB88-vdW": 5.21, "RPBE": 6.9}, "in_rev-vdW-DF2": {"copies_by_their_bonds": {"C to 1 Al (×3)": 1, "C to 1 Al (×2)": 1}, "bonds_to_the_slab_Å": {"C–Al": "2.19 to 2.46"}, "to_the_nearest_other_copy_Å": "3.73", "mean_bader_charge_e": -0.81, "work_function_eV": 3.9, "largest_move_of_a_slab_atom_Å": 0.14, "structure_Å": "C 7.37 3.22 3.07; C 6.76 4.54 2.73; C 5.36 4.76 2.48; C 5.16 6.12 2.17; C 6.46 6.77 2.19; C 7.40 5.76 2.59; C 7.05 10.61 2.95; C 8.51 10.52 2.66; C 9.21 9.29 2.32; C 10.60 9.62 2.21; C 10.73 11.02 2.34; C 9.42 11.55 2.64"}}, {"copies": 3, "per_nm²": 2.0, "each_further_copy_eV": {"rev-vdW-DF2": 5.32, "r²SCAN+rVV10": 6.13, "optB88-vdW": 5.2, "RPBE": 7.08, "range": "1.88 eV, 32% of their mean size (0.93 eV without RPBE)", "signs": "agree"}, "mean_of_all_copies_eV": {"rev-vdW-DF2": 5.31, "r²SCAN+rVV10": 6.11, "optB88-vdW": 5.21, "RPBE": 6.96}, "in_rev-vdW-DF2": {"copies_by_their_bonds": {"C to 1 Al (×2)": 3}, "bonds_to_the_slab_Å": {"C–Al": "2.19 to 2.36"}, "to_the_nearest_other_copy_Å": "3.60 to 3.62", "mean_bader_charge_e": -0.8, "work_function_eV": 3.82, "largest_move_of_a_slab_atom_Å": 0.12, "structure_Å": "C -0.19 4.42 3.19; C 0.78 3.34 2.81; C 0.47 1.98 2.60; C 1.64 1.29 2.17; C 2.73 2.27 2.16; C 2.16 3.50 2.59; C 7.04 10.69 2.97; C 8.49 10.52 2.67; C 9.46 11.51 2.64; C 10.74 10.92 2.31; C 10.53 9.51 2.19; C 9.14 9.26 2.34; C 7.73 3.31 3.08; C 6.99 4.56 2.73; C 7.52 5.84 2.56; C 6.48 6.76 2.18; C 5.24 5.98 2.19; C 5.58 4.66 2.53"}}, {"copies": 4, "per_nm²": 2.7, "each_further_copy_eV": {"rev-vdW-DF2": 5.8, "r²SCAN+rVV10": 6.66, "optB88-vdW": 5.64, "RPBE": 7.86, "range": "2.22 eV, 34% of their mean size (1.02 eV without RPBE)", "signs": "agree"}, "mean_of_all_copies_eV": {"rev-vdW-DF2": 5.43, "r²SCAN+rVV10": 6.25, "optB88-vdW": 5.32, "RPBE": 7.18}, "in_rev-vdW-DF2": {"copies_by_their_bonds": {"C to 1 Al (×2)": 4}, "bonds_to_the_slab_Å": {"C–Al": "2.22 to 2.34"}, "to_the_nearest_other_copy_Å": "3.35 to 3.55", "mean_bader_charge_e": -0.79, "work_function_eV": 3.78, "largest_move_of_a_slab_atom_Å": 0.2, "structure_Å": "C -0.11 4.67 3.23; C 0.77 3.53 2.82; C 0.38 2.20 2.58; C 1.51 1.44 2.14; C 2.65 2.36 2.16; C 2.16 3.61 2.59; C 7.05 10.85 3.00; C 8.48 10.62 2.69; C 9.48 11.58 2.64; C 10.72 10.96 2.28; C 10.47 9.56 2.17; C 9.07 9.35 2.35; C 8.16 3.29 3.02; C 7.29 4.46 2.68; C 7.68 5.79 2.51; C 6.54 6.60 2.18; C 5.38 5.69 2.22; C 5.88 4.40 2.54; C 3.78 11.50 3.36; C 3.14 10.26 2.83; C 3.78 9.27 2.01; C 2.85 8.15 1.90; C 1.68 8.51 2.60; C 1.85 9.81 3.13"}}, {"copies": 5, "per_nm²": 3.4, "each_further_copy_eV": {"rev-vdW-DF2": 6.7, "r²SCAN+rVV10": 7.49, "optB88-vdW": 6.58, "RPBE": 8.61, "range": "2.03 eV, 28% of their mean size (0.91 eV without RPBE)", "signs": "agree"}, "mean_of_all_copies_eV": {"rev-vdW-DF2": 5.68, "r²SCAN+rVV10": 6.5, "optB88-vdW": 5.57, "RPBE": 7.47}, "in_rev-vdW-DF2": {"copies_by_their_bonds": {"C to 1 Al (×2)": 2, "C to 1 Al (×2); C to 2 Al; H to 1 Zr": 1, "C to 1 Al": 1, "C to 1 Al (×3)": 1}, "bonds_to_the_slab_Å": {"C–Al": "2.13 to 2.55", "H–Zr": "2.31"}, "to_the_nearest_other_copy_Å": "3.07 to 3.41", "mean_bader_charge_e": -0.8, "work_function_eV": 3.71, "largest_move_of_a_slab_atom_Å": 0.25, "structure_Å": "C 6.84 -0.80 3.88; C 6.92 0.32 2.89; C 5.95 0.61 1.88; C 6.28 1.89 1.29; C 7.50 2.32 1.91; C 7.87 1.35 2.88; C 13.00 4.28 4.94; C 12.22 4.88 3.82; C 12.61 5.91 2.98; C 11.57 6.19 2.00; C 10.48 5.28 2.36; C 10.89 4.49 3.42; C 11.49 8.52 4.55; C 10.72 9.27 3.52; C 9.48 8.90 2.96; C 9.03 9.92 2.07; C 10.04 10.98 2.11; C 11.04 10.54 3.02; C 3.98 8.68 3.06; C 4.81 7.49 2.73; C 6.22 7.48 2.54; C 6.64 6.18 2.19; C 5.45 5.33 2.17; C 4.36 6.18 2.55; C 2.59 -0.46 3.48; C 2.28 0.89 2.93; C 3.15 1.97 2.87; C 2.49 3.08 2.23; C 1.14 2.67 1.97; C 1.03 1.30 2.35"}}, {"copies": 6, "per_nm²": 4.1, "each_further_copy_eV": {"rev-vdW-DF2": 6.2, "r²SCAN+rVV10": 7.16, "optB88-vdW": 5.85, "RPBE": 7.83, "range": "1.98 eV, 29% of their mean size (1.31 eV without RPBE)", "signs": "agree"}, "mean_of_all_copies_eV": {"rev-vdW-DF2": 5.77, "r²SCAN+rVV10": 6.61, "optB88-vdW": 5.61, "RPBE": 7.53}, "in_rev-vdW-DF2": {"copies_by_their_bonds": {"C to 1 Al (×2)": 3, "C to 1 Al": 3}, "bonds_to_the_slab_Å": {"C–Al": "2.09 to 2.30"}, "to_the_nearest_other_copy_Å": "3.31", "mean_bader_charge_e": -0.72, "work_function_eV": 3.99, "largest_move_of_a_slab_atom_Å": 0.25, "structure_Å": "C 3.95 1.11 4.57; C 3.00 1.58 3.51; C 1.93 0.87 2.97; C 1.18 1.69 2.07; C 1.86 3.00 2.07; C 2.95 2.89 2.96; C 11.88 9.16 4.57; C 10.95 9.65 3.51; C 9.87 8.94 2.97; C 9.13 9.78 2.07; C 9.83 11.08 2.08; C 10.91 10.96 2.97; C 7.91 5.11 4.57; C 6.97 5.60 3.51; C 5.89 4.90 2.97; C 5.15 5.74 2.07; C 5.85 7.04 2.08; C 6.94 6.91 2.97; C 3.27 6.41 4.86; C 2.83 7.36 3.79; C 1.86 7.15 2.82; C 1.72 8.34 1.99; C 2.67 9.30 2.57; C 3.34 8.70 3.61; C 11.42 2.37 4.86; C 10.98 3.32 3.79; C 10.02 3.11 2.83; C 9.88 4.30 1.99; C 10.82 5.26 2.57; C 11.49 4.66 3.62; C 7.44 -1.67 4.86; C 7.01 -0.72 3.79; C 7.52 0.61 3.61; C 6.86 1.22 2.57; C 5.91 0.26 1.99; C 6.04 -0.93 2.83"}}, {"copies": 7, "per_nm²": 4.8, "each_further_copy_eV": {"rev-vdW-DF2": 8.67, "r²SCAN+rVV10": 9.43, "optB88-vdW": 8.64, "RPBE": 11.46, "range": "2.82 eV, 30% of their mean size (0.79 eV without RPBE)", "signs": "agree"}, "mean_of_all_copies_eV": {"rev-vdW-DF2": 6.18, "r²SCAN+rVV10": 7.01, "optB88-vdW": 6.05, "RPBE": 8.09}, "in_rev-vdW-DF2": {"copies_by_their_bonds": {"C to 1 Al": 4, "C to 1 Al (×2); C to 2 Al and 1 Zr; H to 1 Zr": 2, "C to 1 Al (×2)": 1}, "bonds_to_the_slab_Å": {"C–Al": "2.06 to 2.55", "C–Zr": "2.67 to 2.68", "H–Zr": "2.14"}, "to_the_nearest_other_copy_Å": "3.06 to 3.37", "mean_bader_charge_e": -0.81, "work_function_eV": 3.95, "largest_move_of_a_slab_atom_Å": 0.42, "structure_Å": "C 9.07 8.01 5.61; C 8.75 8.68 4.32; C 7.46 9.25 4.00; C 7.51 9.80 2.75; C 8.85 9.60 2.18; C 9.58 8.87 3.24; C 11.65 5.42 5.15; C 11.15 4.72 3.93; C 11.11 3.28 3.81; C 10.42 2.93 2.69; C 10.02 4.15 1.98; C 10.54 5.25 2.82; C 5.78 -0.29 4.23; C 6.23 0.49 3.04; C 5.42 0.70 1.88; C 6.00 1.72 1.05; C 7.28 2.07 1.71; C 7.37 1.28 2.91; C 3.86 2.97 5.74; C 3.22 3.30 4.43; C 2.74 4.62 4.08; C 2.21 4.59 2.82; C 2.33 3.22 2.27; C 3.00 2.47 3.36; C 4.36 7.88 5.16; C 3.32 8.04 4.09; C 1.93 7.68 4.29; C 1.24 7.87 3.13; C 2.15 8.43 2.11; C 3.46 8.49 2.81; C 7.59 4.18 4.48; C 6.89 4.98 3.42; C 5.63 4.69 2.86; C 5.21 5.75 2.02; C 6.30 6.75 2.04; C 7.30 6.22 2.90; C 10.81 -0.48 4.09; C 11.82 -0.47 2.99; C 11.99 -1.36 1.87; C 13.17 -0.95 1.13; C 13.68 0.20 1.82; C 12.85 0.47 2.93"}}], "denser_layers": "With 8 copies PET-MAD's relaxations left no such layer: two copies came within bonding distance (31 starts); one of the slab's atoms left its site (1 start). DFT didn't try that count. So the last row is where the search ended, and a real layer may saturate before or after it.", "unevenness": "In rev-vdW-DF2 these counts lie above patches of a thinner and a denser layer: 5 (0.25 eV a cell). Either the copies gather into islands, or the cell or the search missed a lower arrangement.", "whether_the_methods_agree_on_further_copies": {"margin_eV": 0.05, "on_each_member's_sign": {"agree": 7, "disagree": 0}, "on_each_pair's_order": {"agree": 17, "disagree": 0, "too_close_to_tell": 4}}, "run_times": ["a search for a fragment's layers with the learned potential PET-MAD (201 atoms): 8,320 s on 16 vCPUs (Intel Xeon).", "anneals by molecular dynamics, and relaxations with a learned potential, and not DFT, 7 runs (97 to 175 atoms): 87 to 151 s each on one shared H100.", "relaxations with a learned potential, and not DFT, 7 runs (97 to 175 atoms): 1 to 6 s each on one shared H100.", "rev-vdW-DF2 relaxation of a slab in our DFT code, 31 runs (84 to 175 atoms): 34 to 1,730 s each on 16 vCPUs (AMD EPYC, Intel Xeon).", "rev-vdW-DF2 single point on a slab in our DFT code, with a search for lower electronic states, 9 runs (84 to 175 atoms): 20 to 1,281 s each on 16 vCPUs (AMD EPYC, Intel Xeon).", "r²SCAN+rVV10 single point on a slab in our DFT code, with a search for lower electronic states, 8 runs (84 to 175 atoms): 112 to 523 s each on 16 vCPUs (AMD EPYC, Intel Xeon).", "optB88-vdW single point on a slab in our DFT code, with a search for lower electronic states, 8 runs (84 to 175 atoms): 49 to 198 s each on 16 vCPUs (AMD EPYC, Intel Xeon).", "RPBE single point on a slab in our DFT code, with a search for lower electronic states, 8 runs (84 to 175 atoms): 30 to 180 s each on 16 vCPUs (AMD EPYC, Intel Xeon)."]}